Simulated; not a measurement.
{"formula": "CeSiO4", "space_group": "I4_1/amd", "property": "point defect", "of": {"defect": "Si vacancy"}, "method": {"name": "r²SCAN supercell at one k-point, searched from several starting structures in PBEsol, corrected for its size, and set against HSE06's band edges", "program": "VASP 6.6.1, with our DFT code for the band edges and the permittivity, and pydefect 0.10.1 for the correction"}, "notes": ["Charges from +4 to −4 were calculated, in a supercell of 72 atoms whose images lie 9.9 Å apart. There, at one mean-value k-point, away from Γ, VASP relaxed 58 defect structures with PBEsol, and then, with r²SCAN, the best at each charge that the defect held. A relaxation stops, often at its first step in the second functional, once it is predicted to gain under 4 meV more in the first or 8 meV in the second, and that gain is counted. One that runs out of steps may have up to 50 meV left. The size correction (after Kumagai and Oba) uses a static permittivity of 16 to 22 by axis.", "Each charge's spin was chosen at a k-point that splits degenerate levels, and in PBEsol unless another came close there, so a higher one may be the true one. Only the nearest neighbours are listed, so longer bonds may be left out.", "The remaining notes are on the crystal's structure and ground state.", "The gap in r²SCAN is typically 20 to 30% too narrow, by our tests."], "caution": "Some of these results are doubtful; see the notes after them.", "values": {"stable_charges": null, "transition_levels": null, "formation_energy_with_fermi_level_at_valence_band_top_eV": null, "formation_energy_with_fermi_level_in_mid_gap_eV": null}, "structure": {"origin_choice": 2, "cell": {"a": 6.996, "c": 6.234}, "sites": [["Ce", "4a", 0, 0.75, 0.125], ["Si", "4b", 0, 0.25, 0.375], ["O", "16h", 0, 0.0712, 0.2066]], "relaxed_in": "r²SCAN", "starting_structure": "a measured one from the Crystallography Open Database"}, "ground_state": {"method": "r²SCAN", "program": "our DFT code", "energy_above_hull_meV_per_atom": 22, "magnetic_order": "none"}, "notes_on_the_results": {"notes": ["The band edges are HSE06's, by our DFT code, 3.2 eV apart. Aligned by the mean electrostatic potential, HSE06's valence-band top lies 0.69 eV below r²SCAN's, and its conduction-band bottom 0.70 eV above r²SCAN's, whose gap is 1.80 eV with the supercell's settings. Unless it is said below, a deep level stays put while those edges move, so its depth changes by that edge's shift.", "The defect's levels aren't settled, since at a charge of −2 a run didn't finish or didn't settle.", "The study goes on without counting those runs of the defect, so none of the numbers below is settled. As the Fermi level rises through the gap, the defect's charge goes from +4 to +3, then +1, then −1, then −4. (+4/+3) lies 0.33 eV above the valence-band top and 2.85 eV below the conduction-band bottom. (+3/+1) lies 1.48 eV above the valence-band top and 1.70 eV below the conduction-band bottom. It takes more than one electron at once (negative U), and there the charge +2 lies 0.22 eV higher. (+1/−1) lies 1.93 eV above the valence-band top and 1.24 eV below the conduction-band bottom. It takes more than one electron at once, but there the charge 0 lies 0.02 eV higher, so near that a negative U isn't shown. (−1/−4) lies 2.14 eV above the valence-band top and 1.03 eV below the conduction-band bottom. It takes more than one electron at once (negative U), and there the charge −2 lies 0.30 eV higher and −3 lies 0.76 eV higher.", "At a charge of −4, its 4 nearest O (at first 1.63 Å away) move about 0.25 Å outwards. At a charge of −1, with one unpaired electron and 85% of the atoms' spin on two O, one O atom nearby moves 1.0 Å towards the site, and then has 1 O at 1.31 Å. At a charge of +1, with one unpaired electron and 93% of the atoms' spin on three O, one O atom nearby moves 1.6 Å, into the empty site, and then has 2 O at 1.36 Å. At a charge of +3, with one unpaired electron and 91% of the atoms' spin on four O, one O atom nearby moves 1.6 Å, into the empty site, and then has 1 O at 1.28 Å, while one other O atom moves 1.6 Å, and 4 atoms have between them formed 2 O–O bonds of 1.28 Å. At a charge of +4, one O atom nearby moves 1.8 Å, into the empty site, and then has 1 O at 1.26 Å, while one other O atom moves 1.6 Å, and 4 atoms have between them formed 2 O–O bonds of 1.26 Å.", "Formation energy, not settled: 5.22 eV with the Fermi level in mid-gap (0.36 eV at the valence-band top and 1.22 eV at the conduction-band bottom), under the conditions of growth that favour the defect most, with a chemical potential, counted from the element at 0 K, of −6.86 eV for Si, in equilibrium with O₂ gas at 1000 K and 1 bar and solid SiO₂ from the Materials Project. Under the conditions that favour it least, it costs 2.92 eV more. These energies put the crystal 22 meV per atom above its competing phases of other formulas, which is within the functional's error, so it is taken as level with them, which narrows the chemical potentials' range or fixes them.", "At a charge of +2 the defect can capture a hole from the valence-band top, which frees 1.69 eV. Its luminescence isn't settled, since with the atoms held the charge of +3 didn't stay on the defect, so these numbers are only for information. The atoms then move, by 7.8 amu^½ Å in mass-weighted distance, and give 1.55 eV to phonons, so the emission peaks at 0.14 eV. Of that relaxation, 0.15 eV is the correction for the cell's size, mostly for the ions' polarisation beyond it. The motion and its forces are only those within the cell. By the forces that set off that motion, the phonons' mean energy is 12 meV, and so the Huang–Rhys factor is 133. That makes the band 0.32 eV wide at half its height in the cold, and 0.67 eV at 300 K. The two states' parabolas cross 0.00 eV up, which is the classical barrier to capture without light. Any error in HSE06's gap passes into these energies. This capture is at the level (+3/+2), 1.69 eV above the valence-band top and 1.48 eV below the conduction-band bottom. That isn't among the levels above, since the state at a charge of +2 misses being stable by 0.22 eV where it comes nearest. In that state, with two unpaired electrons and 88% of the atoms' spin on four O, its 4 nearest O (at first 1.63 Å away) move about 0.3 Å inwards, and 4 atoms have between them formed 2 O–O bonds of 1.31 Å.", "At a charge of 0 and −2 at least one starting structure didn't settle, or rearranged the whole cell, and is left out. At a charge of −2 or above, the vacancy's holes can bond the anions around it in many ways. So further starting structures brought those anions together, or moved one towards the empty site. The most promising new structures, if any, were also relaxed in r²SCAN, and count where it finds them clearly lower. A still lower one isn't ruled out. Much of the conduction-band bottom lies on Ce, whose 4f levels r²SCAN misplaces, so the defect's levels are less sure than usual."], "on_the_method": {"known_error": "This sort of defect wasn't checked systematically, but donors' levels deeper than 0.1 eV were 0.4 eV from measured ones on average, and anion vacancies' 0.6 eV; formation energies were 0.5 eV off for Schottky and Frenkel pairs, nearly all in halides, and a like calculation of neutral oxygen vacancies was 0.8 eV off."}}, "run_times": {"this_property": ["Our DFT code, r²SCAN single point (12 atoms, 4×4×4 k-mesh): 7 s on 4 vCPUs (Intel Xeon 6975P-C).", "Our DFT code, HSE06 single point with band energies (12 atoms, 4×4×4 k-mesh, bands at 3 k-points): 31 s on 16 vCPUs (Intel Xeon).", "Our DFT code, r²SCAN single point with band energies (12 atoms, 5×5×5 k-mesh, bands at 4 k-points): 8 s on 4 vCPUs (Intel Xeon).", "Our DFT code, r²SCAN DFPT Γ-point phonons, permittivity and Born charges with their ground state (12 atoms, 5×5×5 k-mesh, 6×6×6 k-mesh for the field's response in a reduced basis, 12×12×12 k-mesh for the sum of the electric susceptibility): 4.5 min on 16 vCPUs (Intel Xeon).", "pydefect, finite-size charge corrections, 55 runs: 1 to 3 s each on 4 vCPUs, summing to 2.1 min.", "Its runs, timed or not, include those on the perfect crystal, and any on an element, but not those behind its hull of competing phases."]}}